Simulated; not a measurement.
{"formula": "Mg5In2Sn4", "space_group": "P2/m", "property": "relaxed structure and formation energy", "method": {"name": "r²SCAN", "program": "dft", "known_error": "On alloys and other crystals with few anions or none in our tests, it missed measured formation enthalpies by 0.05 eV per atom and volumes by 1.5% on average. Its competing phases and elements may have used any of our builds. Put on one zero, their energies agreed within 0.13 meV per atom in nine of ten, but about one magnetic run in fifty ended in another state."}, "notes": ["A learned potential took the relaxation's first steps, and DFT finished it. No distortion of lower symmetry was looked for, except any that an order of spins or orbitals brings, so the crystal may be unstable against one.", "The values with spin–orbit coupling rest on a further run, with no atom moved. All the others leave it out.", "The hull is built from a list of measured and predicted phases of these elements, in the same method. Most of those were relaxed by a learned potential and then loosely by DFT, which in a few left the potential's cell as it was.", "The states at the Fermi level are averaged over about 0.1 eV.", "A label such as Mg1 counts that element's sites, in the structure's order.", "The formation energy is relative to hcp Mg, tetragonal In and grey Sn.", "Our list of phases has no other structure of this formula, so none was compared.", "r²SCAN puts grey tin, the reference for Sn, about 0.1 eV per atom too far below white tin, the metal (against the real difference in Mehl et al., arXiv:2010.07168). So a metal's formation energy can be about 0.1 eV too high for each Sn atom, as our fit to measured intermetallics also finds, with a wide scatter. That changes its energy above the hull only where elemental Sn is a competing phase."], "structure": {"cell": {"a": 8.843, "b": 3.378, "c": 9.377, "beta": 100.73}, "sites": [["Mg", "1a", 0, 0, 0], ["Mg", "2m", 0.0292, 0, 0.6641], ["Mg", "2m", 0.474, 0, 0.1664], ["In", "2m", 0.3219, 0, 0.5237], ["Sn", "2n", 0.2169, 0.5, 0.2278], ["Sn", "2n", 0.2567, 0.5, 0.8823]], "relaxed_in": "r²SCAN", "before_relaxation": {"source": "a calculated one from the Alexandria database", "space_group": "P2/m", "cell": {"a": 8.868, "b": 3.472, "c": 9.319, "beta": 101.47}, "sites": [["Mg", "1a", 0, 0, 0], ["Mg", "2m", 0.0256, 0, 0.6639], ["Mg", "2m", 0.4694, 0, 0.1609], ["In", "2m", 0.3205, 0, 0.5279], ["Sn", "2n", 0.2192, 0.5, 0.2285], ["Sn", "2n", 0.2563, 0.5, 0.8763]]}}, "values": {"formation_energy_eV_per_atom": -0.008, "energy_above_hull_meV_per_atom": 169, "cohesive_energy_eV_per_atom": 2.41, "band_gap_eV": 0.0, "states_at_fermi_level_per_eV_per_atom": 0.41, "unenhanced_sommerfeld_coefficient_mJ_per_K2_per_mol_of_atoms": 0.96, "density_g_per_cm3": 4.98, "volume_Å3_per_atom": 25.02, "magnetic_order": "none", "formation_energy_with_spin_orbit_eV_per_atom": -0.008, "band_gap_with_spin_orbit_eV": 0.0, "states_at_fermi_level_with_spin_orbit_per_eV_per_atom": 0.41, "dimensions_of_bonding": 3, "is_polar": false, "nearest_neighbours_Å": {"Mg–Sn": 2.97, "Mg–Mg": 3.02, "Mg–In": 3.12}, "neighbours": {"Mg1": "8 Sn (4 at 3.09 and 4 at 3.19 Å) and 4 Mg (2 at 3.21 and 2 at 3.38 Å)", "Mg2": "4 Mg (1 at 3.02, 1 at 3.21 and 2 at 3.38 Å), 4 Sn (2 at 3.07 and 2 at 3.09 Å) and 2 In at 3.12 and 3.27 Å", "Mg3": "6 Sn (2 at 2.97, 2 at 3.02 and 2 at 3.43 Å), 1 In at 3.12 Å and 3 Mg (1 at 3.24 and 2 at 3.38 Å)", "In": "3 Mg (2 at 3.12 and 1 at 3.27 Å), 2 Sn at 3.23 Å and 3 In (1 at 3.26 and 2 at 3.38 Å)", "Sn1": "6 Mg (2 at 2.97, 2 at 3.07 and 2 at 3.09 Å), 2 In at 3.23 Å and 3 Sn (1 at 3.32 and 2 at 3.38 Å)", "Sn2": "8 Mg at 3.02 to 3.43 Å and 3 Sn (1 at 3.32 and 2 at 3.38 Å)"}, "lowest_mixture_of_other_formulas": [{"formula": "Mg2Sn", "space_group": "Fm-3m", "share_of_atoms": 0.682, "formation_energy_eV_per_atom": -0.26, "structure_is_from": "the Materials Project"}, {"formula": "In", "share_of_atoms": 0.182}, {"formula": "Sn", "share_of_atoms": 0.136}], "energy_above_that_mixture_meV_per_atom": 169}, "notes_on_the_results": {"notes": ["No lower state came from starting with parallel or opposed spins."]}, "run_times": {"relaxation_and_ground_state": ["The learned potential PET-MAD, first guess at the structure, which DFT may not use (11 atoms): 11 s on 4 vCPUs (AMD EPYC).", "r²SCAN single point, 3 runs (11 atoms): from 17 s (120 k-points, light settings) to 31 s (36 k-points, spin-polarised) on 4 vCPUs (Intel Xeon), summing to 67 s.", "r²SCAN single point, 8 runs: from 7 s (11 atoms, 120 k-points, spin-polarised, light settings) to 30 s (22 atoms, 60 k-points, spin-polarised, light settings) on 16 vCPUs, summing to 1.8 min.", "r²SCAN relaxation, 2 runs (11 atoms, 6 steps): 22 s (140 k-points) and 30 s (336 k-points) on 16 vCPUs (Intel Xeon).", "r²SCAN single point with band energies (11 atoms, 180 k-points, bands at 237 k-points): 16 s on 16 vCPUs (Intel Xeon).", "r²SCAN single point with density of states (11 atoms, 72 k-points, 576-point k-mesh for the density of states): 8 s on 16 vCPUs (AMD EPYC).", "r²SCAN+SOC single point with density of states (11 atoms, 72 k-points, 576-point k-mesh for the density of states): 43 s on 16 vCPUs (Intel Xeon).", "Together these used 66 vCPU-minutes."]}}